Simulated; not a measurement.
{"formula": "Sr3AgSn3", "space_group": "C2/m", "property": "Bader charges", "method": {"name": "r²SCAN, with Bader's analysis of the density", "program": "our DFT code", "known_error": "In our tests on over 100 crystals, our DFT code's and VASP's mean charges of an element differed by 0.01 e in the median, and by about 0.3 e at most, in perchlorates, where our DFT code's match a calculation with all the electrons."}, "notes": ["Sites are numbered by element in the order of the structure's list, and are given only where an element's atoms differ by 0.05 e or more.", "A Bader charge is not an oxidation state: in a salt it's usually smaller, and in an alloy it also counts how the atoms share the space.", "Our own script averages the atoms' charges, and gives any maximum of the density on a bond between two like atoms of a non-metal or metalloid to those atoms.", "Electrons between the atoms, as in an electride, count as an atom's unless the density has a maximum there.", "The values leave out spin–orbit coupling."], "structure": {"cell": {"a": 11.876, "b": 4.959, "c": 16.079, "beta": 110.45}, "sites": [["Sr", "4i", 0.047, 0, 0.3865], ["Sr", "4i", 0.0977, 0, 0.9201], ["Sr", "4i", 0.2453, 0, 0.2305], ["Ag", "4i", 0.249, 0, 0.6073], ["Sn", "4i", 0.3697, 0, 0.4564], ["Sn", "4i", 0.3877, 0, 0.9239], ["Sn", "4i", 0.4611, 0, 0.7663]], "relaxed_in": "r²SCAN", "starting_structure": "a calculated one from the Alexandria database"}, "values": {"mean_charges_e": {"Sr": 1.36, "Ag": -0.65, "Sn": -1.14}, "charges_of_unlike_sites_e": {"Sn1": -0.72, "Sn2": -1.31, "Sn3": -1.39}, "mean_basin_volumes_Å3": {"Sr": 21.9, "Ag": 28.6, "Sn": 42.5}}, "ground_state": {"method": "r²SCAN", "program": "our DFT code", "energy_above_hull_meV_per_atom": 3, "magnetic_order": "none"}, "run_times": {"this_property": ["Our DFT code, r²SCAN single point with Bader charges (14 atoms, 225 k-points): 24 s on 16 vCPUs (AMD EPYC)."]}}